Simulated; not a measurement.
{"property": "binding energies and charge levels of a defect pair", "host": "rutile SnO₂", "formula": "SnO2", "space_group": "P4_2/mnm", "defect": "Ta on a site of Sn next to an interstitial H", "symbol": "Ta_Sn–H_i", "method": "The defects' values and the gaps are calculated by DFT, and not measured. The main ones are the hybrid HSE06's, with PBE0's and r²SCAN's beside them where those were obtained. The program is the DFT code, a plane-wave PAW code, at 420 eV, with one mean-value k-point in each supercell. In every functional the cell is held at r²SCAN's lattice, and the host's sites and the distances between them are r²SCAN's. At each charge r²SCAN relaxed many starts in the small cell (sites, bonds made or broken, spins and random moves), and the best of those in the main cell. HSE06 then relaxed the best few at the charges that might be stable, with further starts where a carrier might settle on one atom. PBE0, whose gap is wider, relaxed HSE06's lowest states again. Charged cells have Kumagai and Oba's correction (Phys. Rev. B 89, 195205), by our own code, with the static permittivity. Band edges are the perfect crystal's in the same functional, a hybrid's from a coarse mesh plus r²SCAN's change to a fine one, and they aren't shifted to the measured gap. As a check of the size, r²SCAN's lowest structures were relaxed again in the large cell. There is no spin–orbit coupling, dispersion term or vibrational energy. Each run's spin is collinear and fixed. Open shells with no net spin were tried only on dangling bonds in a covalent crystal, or where some moments had turned over by themselves. Holes on separate anions were mostly tried only with parallel spins, so their net spin is undecided.", "known_error": "Against 60 measured levels of pairs, most of them in Si and none a deep one in an oxide, this method's HSE06 missed by 0.09 eV on average and by at most 0.42, so close levels or spins may be in the wrong order, and 14 of the 60 came out metastable or at or beyond a band's edge. Against 18 measured binding energies HSE06 missed by 0.21 eV on average and by at most 0.74, nearly always binding too strongly. Other functionals' values weren't checked against measurements. Levels in wide-gap oxides and nitrides are probably less sure, since they move with the share of exact exchange. The large cell moved about 95% of r²SCAN's levels and bindings by 0.09 eV or less, though it tends to move a layered host's further. Searching 61 defects again, with three times the random moves, found a lower state in HSE06 for 5 of them, by 0.2 to 0.5 eV, and at 7 of 183 stable charges.", "definitions": "The two parts are nearest neighbours of their kinds of site, and an interstitial lies beside its partner or on an atom beside it. A binding energy is the separate parts' energy less the pair's, so it's positive where they attract. At a fixed charge the parts share it in the cheapest way that their counted states allow, which may leave a hole (h⁺) or an electron (e⁻) to the crystal. At a given Fermi level each has its own stable charge, and electrons come and go at that level. A neutral defect is the lowest of its neutral state and its charged ones with their carriers given to the crystal, at the band's edge or self-trapped. Each charge has the lowest sites, shape and spin that were found for it, so a level may join states on unlike sites. Levels are thermodynamic. Stable charges, structures and unlabelled values are HSE06's. A level at or just beyond an edge is of a localised state, and may lie inside the real gap, above all where HSE06's is too narrow. Another functional's values are for the same charges, from its own valence band, and may lie outside its own gap. They're left out where no such state was obtained in it, or its lowest isn't counted. A state isn't counted if a carrier has over 30% of its weight spread on the far half of the atoms, so shallow, hydrogen-like levels are missing, and such a donor or acceptor shows as charged across the gap. Nor is one in which the host breaks down at an extreme charge, by joining its anions with more holes than the parts bring or by further atoms leaving their sites, though most that have a milder charge's shape do count, as do most pairs with v_O at +2. Such states weren't searched in full. A state's energy is its cell's less the perfect cell's, with its electrons exchanged at the valence band's top and no reservoir for its atoms. Its nearest atoms are in Å from its middle. An atom's moment is the spin in its share of the cell, which can be a neighbour's dangling bond's. A small v is a vacancy.", "notes_with_values_in_HSE06_unless_they_name_another_method": [], "band_gap_eV": {"HSE06": 2.84, "PBE0": 3.55, "r2SCAN": 1.77}, "binding_energies": {"at_fixed_charge": [{"reaction": "Ta_Sn(+1) + H_i(+1) → Ta_Sn–H_i(+2)", "binding_eV": {"HSE06": -0.32, "PBE0": -0.32, "r2SCAN": -0.32, "r2SCAN_in_the_large_cell": -0.33}}], "by_fermi_level_in_HSE06": [{"fermi_level": "the valence band's top", "reaction": "Ta_Sn(+1) + H_i(+1) → Ta_Sn–H_i(+2)", "binding_eV": {"HSE06": -0.32}}, {"fermi_level": "mid-gap", "reaction": "Ta_Sn(+1) + H_i(+1) → Ta_Sn–H_i(+2)", "binding_eV": {"HSE06": -0.32}}, {"fermi_level": "the conduction band's bottom", "reaction": "Ta_Sn(+1) + H_i(+1) → Ta_Sn–H_i(+2)", "binding_eV": {"HSE06": -0.32}}], "between_neutral_defects_in_HSE06": {"binding_eV": {"HSE06": -0.32}, "with_their_carriers_in_the_crystal": ["Ta_Sn–H_i(+2)", "Ta_Sn(+1)", "H_i(+1)"]}}, "stable_charges_in_HSE06": [2], "charge_transition_levels": [], "parts_alone": {"Ta_Sn": {"stable_charges_in_HSE06": [1], "charge_transition_levels": []}, "H_i": {"stable_charges_in_HSE06": [1], "charge_transition_levels": []}}, "states": [{"method": "HSE06", "charge": 2, "stable_for_fermi_levels_eV": [0.0, 2.84], "net_spin_μB": 0, "structure": "One Ta lies on a 6-fold site of Sn, with 6 O at 1.95 to 2.04 Å. One H lies between the sites, with 1 O at 0.98 Å. Those two atoms are 2.71 Å apart.", "energy_eV": {"HSE06": -3929.425}, "of_which_Kumagai_Oba_correction_eV": 0.677, "nearest_atoms": ["Ta 1.33 -0.27 0.00", "H -1.33 0.27 0.00", "O -1.95 1.02 0.00", "O 2.14 -1.17 -1.53", "O 2.15 -1.17 1.53", "O 2.68 1.16 0.00", "O 0.34 0.67 -1.50", "O 0.34 0.67 1.51", "O -0.22 -1.60 0.00", "Sn -3.68 -0.34 0.00", "O -2.61 -1.18 1.56", "O -2.61 -1.18 -1.56", "Sn -1.09 2.21 1.66", "Sn -1.09 2.21 -1.65"], "next_state_found": {"method": "HSE06", "higher_by_eV": {"HSE06": 0.08}, "net_spin_μB": 0, "structure": "One H lies between the sites, with 1 O at 0.98 Å. One Ta lies on a 6-fold site of Sn, with 6 O at 1.88 to 2.23 Å and 1 H at 2.48 Å. Those two atoms are 2.48 Å apart."}}], "search": {"charges_tried": [0, 1, 2, 3], "r2SCAN_relaxations_in_the_small_cell": 195, "r2SCAN_relaxations_in_the_main_cell": 9, "HSE06_relaxations": 3}, "host_crystal": {"lattice": "relaxed in r²SCAN", "primitive_cell_Å": ["0.0000 0.0000 3.2003", "4.7600 0.0000 0.0000", "0.0000 4.7600 0.0000"], "atoms_Å": ["Sn 0.0000 0.0000 0.0000", "Sn 2.3800 2.3800 1.6002", "O 1.4560 1.4560 0.0000", "O 3.3040 3.3040 0.0000", "O 0.9240 3.8361 1.6002", "O 3.8361 0.9240 1.6002"], "static_permittivity_in_r2SCAN_xx_yy_zz": [11.9, 11.9, 9.6], "supercells": {"small": {"atoms": 72, "nearest_image_Å": 9.6}, "main": {"atoms": 120, "nearest_image_Å": 12.4, "matrix": [[-2, 2, -1], [2, -1, -2], [-2, -2, 1]], "k_point": [0.188, -0.23, 0.25]}, "large": {"atoms": 288, "nearest_image_Å": 16.5}}}, "run_times": ["search of many r²SCAN relaxations, four at a time, in the small cell, 8 runs (72 to 73 atoms): 433 to 1,093 s each on 16 vCPUs (AMD EPYC).", "r²SCAN relaxation, in the main cell, 10 runs: 39 to 174 s each on 8 vCPUs (AMD EPYC).", "HSE06 band edges, in the primitive cell (6 atoms): 9 s on 32 vCPUs (AMD EPYC).", "r²SCAN band edges, in the primitive cell, 2 runs (6 atoms): 8 s each on 32 vCPUs (AMD EPYC).", "HSE06 relaxation, in the main cell, 4 runs: 6 s each on one H100.", "r²SCAN relaxation, in the large cell, 2 runs: 4 to 5 s each on one H100.", "PBE0 relaxation, in the main cell, 2 runs: 5 to 6 s each on one H100.", "PBE0 band edges, in the primitive cell (6 atoms): 8 s on 32 vCPUs (AMD EPYC)."]}